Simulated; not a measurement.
{"formula": "CaPd2In4", "space_group": "Pnma", "property": "Bader charges", "method": {"name": "r²SCAN, with Bader's analysis of the density", "program": "our DFT code", "known_error": "In our tests on over 100 crystals, our DFT code's and VASP's mean charges of an element differed by 0.01 e in the median, and by about 0.3 e at most, in perchlorates, where our DFT code's match a calculation with all the electrons."}, "notes": ["Sites are numbered by element in the order of the structure's list, and are given only where an element's atoms differ by 0.05 e or more.", "A Bader charge is not an oxidation state: in a salt it's usually smaller, and in an alloy it also counts how the atoms share the space.", "Our own script averages the atoms' charges, and gives any maximum of the density on a bond between two like atoms of a non-metal or metalloid to those atoms.", "Electrons between the atoms, as in an electride, count as an atom's unless the density has a maximum there."], "values": {"mean_charges_e": {"Ca": 1.37, "Pd": -1.01, "In": 0.16}, "charges_of_unlike_sites_e": {"In1": 0.41, "In2": 0.04, "In3": 0.15, "In4": 0.05}, "mean_basin_volumes_Å3": {"Ca": 14.4, "Pd": 23.2, "In": 22.8}}, "structure": {"cell": {"a": 18.293, "b": 4.544, "c": 7.311}, "sites": [["Ca", "4c", 0.1425, 0.25, 0.0406], ["Pd", "4c", 0.2172, 0.25, 0.5496], ["Pd", "4c", 0.4608, 0.25, 0.752], ["In", "4c", 0.0689, 0.25, 0.4874], ["In", "4c", 0.3084, 0.25, 0.2505], ["In", "4c", 0.3136, 0.25, 0.8404], ["In", "4c", 0.4654, 0.25, 0.3611]], "relaxed_in": "r²SCAN", "starting_structure": "a calculated one from the Alexandria database"}, "ground_state": {"method": "r²SCAN", "program": "our DFT code", "energy_above_hull_meV_per_atom": 28, "magnetic_order": "none"}, "run_times": {"this_property": ["Our DFT code, r²SCAN single point with Bader charges (28 atoms, 140 k-points): 59 s on 16 vCPUs (Intel Xeon)."]}}